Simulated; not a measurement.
{"formula": "ZnP2O6", "space_group": "C2/c", "property": "refractive index and optical absorption", "method": {"name": "r²SCAN by independent particles, moved to HSE06's gap, without excitons, local fields, phonons or spin–orbit coupling", "program": "dft", "known_error": "In our tests on 54 crystals with direct gaps over 1.2 eV, it missed the refractive index measured below the gap by 3% on average, while Abbe numbers were about a quarter too high, and absorption near the edge was often only half the measured."}, "notes": ["The onsets share the error of HSE06's gap. In our tests on 19 crystals other than halides to which it gave over 6 eV, HSE06 missed the measured gap, mostly an edge of absorption, by 0.65 eV on average, and was usually too narrow.", "The remaining notes are on the crystal's structure and ground state.", "The gap in r²SCAN is typically 20 to 30% too narrow, by our tests."], "values": {"refractive_index_at_long_wavelengths": 1.64, "electronic_permittivity": 2.69, "refractive_index_at_589_nm": 1.65, "refractive_index_at_589_nm_by_polarisation": {"at 5° from c": 1.63, "along b": 1.66, "nearly perpendicular to the bc plane": 1.67}, "birefringence_at_long_wavelengths": 0.037, "birefringence_at_589_nm": 0.038, "abbe_number": 83, "onset_of_direct_absorption_at_1_per_μm_eV": 7.41, "onset_above_band_gap_eV": 0.33, "onset_of_direct_absorption_at_10_per_μm_eV": 8.71, "direct_absorption_at_589_nm_per_μm": 0, "efficiency_of_an_ideal_solar_cell_0.5_μm_thick_by_direct_absorption_percent": 0.0}, "measured": ["Measured on Zn(PO3)2 (amorphous): refractive index 1.526 (at 546.06 nm, melt-quenched glass).", "Measured on Zn(PO3)2 (amorphous): refractive index 1.526 (at 546.1 nm)."], "structure": {"cell": {"a": 9.752, "b": 8.875, "c": 4.982, "beta": 108.43}, "sites": [["Zn", "4e", 0, 0.1171, 0.25], ["P", "8f", 0.2132, 0.4102, 0.2412], ["O", "8f", 0.125, 0.0733, 0.6577], ["O", "8f", 0.148, 0.494, 0.4585], ["O", "8f", 0.1496, 0.2571, 0.1912]], "relaxed_in": "r²SCAN", "starting_structure": "a measured one from the Crystallography Open Database"}, "ground_state": {"method": "r²SCAN", "program": "dft", "energy_above_hull_meV_per_atom": 0, "magnetic_order": "none"}, "notes_on_the_results": {"notes": ["Every transition is moved up by 1.36 eV, which makes the least direct gap 7.13 eV, as in HSE06. The band gap in HSE06 is 7.08 eV, and without phonons nothing is absorbed between the two.", "The transition across r²SCAN's least direct gap, at Γ, is forbidden or nearly so: its Kane energy 2|p|²/m is under 0.01 eV. The first transition at that point whose mean Kane energy is 1 eV or more lies 0.10 eV higher.", "Some polarisation reaches 1 per μm at 7.25 eV, and at 8.07 eV all of them do, a spread of 0.81 eV.", "Up to 14 eV, the mean ε₂, smoothed, has a peak of 4.1 at 11.9 eV."]}, "run_times": {"this_property": ["HSE06 single point with band energies (18 atoms, 30 k-points, bands at 3 k-points): 45 s on 16 vCPUs (AMD EPYC).", "r²SCAN single point with independent-particle optics, 2 runs (18 atoms, 90 k-points): 11 s (1 k-point for the optics, 34 empty bands) and 2.5 min (51 empty bands) on 4 vCPUs (AMD EPYC).", "Together these used 23 vCPU-minutes."]}}